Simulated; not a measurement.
{"material": "amorphous SiO₂/largely crystalline HfO₂ with an oxide layer of 50% La and 50% Y", "family": "dipole layers between amorphous silica and largely crystalline hafnia", "design": {"dopant": "Y", "codopant": "La", "share": 50}, "added_cations_1e14_per_cm2": {"La": 3.63, "Y": 3.63}, "method": "Learned potentials made this structure. NEP89 quenched the two films, and PET-MAD relaxed them, and then, with every mass set to 25 u, melted the middle of the stack at 5000 K, held it at 3200 K for 4.5 ps, cooled it to 1400 K in 9 ps and then to 100 K, and relaxed it. r²SCAN at 500 eV (PAW, Γ point, dipole correction) then relaxed it for up to 12 steps, towards 0.12 eV/Å. Atoms tagged 0 stayed where the potentials put them, and those tagged 2 moved as one body. The undoped stacks' and crystalline oxides' values were calculated beforehand in the DFT code, with the same PAW files. A threshold shift is the vacuum step of a blank, which is the same stack with a layer of HfO₂, less this stack's.", "check_against_measurements": "This method missed its check: for six elements, differences between mean shifts were 0.32 V off, where 0.25 was allowed and predicting no change gives 0.44. That supports a large change's direction, and not its size. The other quantities are unchecked. Measured with Y alone, in other stacks: −0.14 V for 0.1 nm of its oxide, and −0.22 V for 0.7 nm (Zheng et al., IEEE Transactions on Electron Devices, 2022).", "limits": "There is no silicon channel, gate metal or fixed charge, and the layer was put at the interface by hand. The potentials have no explicit long-range electrostatics. PET-MAD's energies favour large dipoles more than r²SCAN's do, so it probably exaggerates differences between layers. The slab's free faces can set its gap. The melt's height is fixed by an assumed volume for each oxide, which the added thickness mostly repeats.", "note": "This is one small glass. Its step scatters from glass to glass by 0.6 to 1.2 V, depending on the layer, so only the mean of many is a prediction. A state's shares are as the DFT code divides it among the atoms, and another division would give other shares.", "zero_of_the_shifts": "The blank only adds HfO₂ to HfO₂, which should shift nothing, yet its vacuum step lies 0.26 ± 0.05 V from that of the stack with no layer, for an unknown cause. So the zero of these shifts is unsure by about that much, and those from the blank were mostly more negative than the measured ones.", "threshold_shift_of_all_cells_V": {"mean": -0.47, "standard_error": 0.073, "cells": 127, "mean_from_the_stack_with_no_layer": -0.209}, "r2SCAN": {"vacuum_step_hafnia_less_silica_eV": -0.553, "slab_gap_eV": 3.885, "highest_filled_state_shares": {"O": 0.95, "Si": 0.02, "Hf": 0.01, "Y": 0.01, "La": 0.01}, "lowest_empty_state_shares": {"O": 0.42, "Si": 0.0, "Hf": 0.58, "Y": 0.0, "La": 0.0}, "threshold_shift_V": 0.099, "largest_force_left_eV_per_angstrom": 0.085, "dopants": {"La": {"effective_coordination_number": 5.86, "oxygen_bond_angstrom": 2.46, "share_of_its_oxygens_on_Si": 0.71, "share_of_its_oxygens_on_Hf": 0.33}, "Y": {"effective_coordination_number": 5.62, "oxygen_bond_angstrom": 2.284, "share_of_its_oxygens_on_Si": 0.48, "share_of_its_oxygens_on_Hf": 0.57}}, "Si_O_Si_bridges": 40, "oxygens_on_one_Si": 16, "O_O_bonds": 0}, "structure_from_the_learned_potentials": {"cell_angstrom": [10.5, 10.5, 30.0], "elements": "O O Si Si Si O O O Si O O Si O O Si O Si O Si Si O O O O O Si O Si O O O O Si O Si Si O O Si O O O O Si O O O O O O Si O O Si O O O O O O Si O Si O Si Si O O O Si Si O O O O O O O Hf O O Hf O Hf O Hf Hf O Hf O Hf Hf O O Hf O O O Hf O O O O O O Hf O O Hf O O Hf O O Hf O Hf O Hf O Hf Hf Hf O Hf O Hf O O O Hf O O O O O O O O O Hf O O Hf Y O O Y O O La O O Y O La O O O La La O O Y", "tags": "11100011100110011011101000011110000000100010011110101111001111101011100022111121112122111221121122212221122111211111211112212211121212112211111211111111111111111111", "positions_angstrom": [[5.457, 9.359, 10.892], [9.822, 1.192, 10.147], [0.997, 6.401, 11.615], [5.177, 0.056, 7.148], [10.236, 8.836, 7.534], [8.065, 0.122, 8.847], [1.343, 1.229, 14.867], [2.47, 9.628, 10.345], [5.542, 3.425, 14.434], [1.141, 4.42, 7.927], [4.697, 5.555, 5.967], [10.256, 1.466, 14.337], [0.37, 3.594, 11.007], [2.021, 5.082, 5.563], [1.091, 3.98, 6.361], [1.114, 8.015, 11.863], [2.411, 8.967, 11.843], [6.965, 6.523, 7.111], [9.179, 10.183, 9.979], [4.899, 5.08, 9.765], [1.135, 6.134, 9.922], [5.476, 10.496, 8.711], [8.176, 6.649, 9.52], [4.266, 1.364, 6.749], [8.49, 2.088, 7.118], [3.159, 6.142, 6.093], [2.283, 10.496, 5.777], [5.413, 0.339, 10.26], [2.093, 5.578, 12.461], [1.693, 1.524, 10.948], [5.152, 6.59, 10.326], [9.384, 10.019, 6.738], [2.674, 8.983, 6.291], [4.204, 9.258, 6.868], [2.622, 1.268, 6.761], [8.585, 3.684, 6.774], [8.774, 4.814, 7.955], [2.877, 6.382, 7.68], [2.538, 0.674, 9.879], [6.706, 0.15, 6.542], [2.934, 7.616, 5.409], [1.292, 8.655, 7.122], [10.281, 1.625, 12.725], [8.154, 0.487, 7.269], [1.854, 2.555, 6.182], [8.823, 9.53, 11.371], [3.278, 4.764, 9.626], [5.486, 2.13, 15.436], [6.257, 2.962, 13.052], [9.471, 7.399, 7.341], [6.522, 2.933, 11.48], [7.084, 4.106, 6.184], [6.164, 7.562, 12.616], [0.141, 2.034, 11.219], [6.408, 1.406, 10.923], [6.012, 9.642, 14.465], [10.009, 3.853, 5.928], [5.543, 4.683, 8.331], [3.656, 7.942, 12.018], [9.965, 6.199, 12.034], [5.166, 7.854, 11.402], [4.956, 7.262, 15.022], [2.742, 0.558, 14.229], [2.164, 1.002, 8.321], [6.142, 8.082, 14.206], [2.068, 5.464, 8.744], [9.373, 7.128, 19.699], [4.008, 1.195, 10.333], [5.28, 3.92, 10.862], [8.352, 6.4, 7.973], [6.032, 5.204, 6.857], [10.206, 9.215, 9.114], [9.301, 3.327, 22.946], [1.795, 10.188, 22.328], [9.118, 10.263, 19.577], [9.771, 1.785, 20.917], [4.19, 6.926, 18.877], [9.431, 5.584, 17.363], [3.237, 8.588, 22.776], [1.015, 8.632, 20.261], [7.106, 4.426, 18.094], [0.354, 6.957, 16.834], [9.879, 8.671, 24.591], [5.695, 3.737, 21.404], [1.825, 1.593, 24.252], [3.006, 1.551, 22.59], [8.132, 8.631, 18.744], [4.906, 5.735, 21.685], [5.756, 3.224, 17.225], [4.054, 3.37, 22.742], [8.612, 1.408, 22.742], [0.491, 0.024, 20.589], [1.545, 6.491, 18.773], [6.736, 4.744, 23.487], [5.817, 10.49, 21.687], [4.178, 4.247, 13.995], [9.692, 7.021, 22.705], [7.138, 7.734, 24.517], [5.863, 6.608, 23.566], [4.089, 9.94, 18.518], [9.806, 10.163, 22.451], [1.43, 3.543, 22.453], [1.906, 8.639, 24.406], [6.961, 1.614, 17.938], [7.566, 7.476, 14.736], [0.552, 6.914, 24.166], [1.649, 6.803, 22.467], [1.89, 1.663, 20.787], [5.485, 7.399, 20.458], [2.22, 5.062, 20.73], [1.818, 5.018, 24.475], [3.321, 1.219, 19.109], [6.415, 4.355, 15.454], [4.44, 1.257, 20.822], [8.707, 1.639, 18.834], [0.441, 7.465, 14.928], [8.645, 5.231, 22.707], [7.496, 4.504, 20.945], [0.75, 3.419, 20.432], [1.549, 5.269, 16.346], [0.665, 6.691, 20.582], [2.949, 5.164, 22.767], [0.437, 3.376, 24.147], [6.777, 8.881, 17.361], [8.308, 8.531, 23.112], [9.821, 1.411, 24.434], [2.712, 8.506, 18.854], [10.014, 5.019, 21.0], [9.617, 3.493, 19.007], [7.305, 10.324, 23.11], [3.227, 5.011, 18.71], [9.842, 5.202, 24.487], [10.037, 1.416, 17.47], [5.322, 8.379, 22.329], [7.344, 6.98, 22.061], [3.485, 8.312, 20.816], [3.867, 6.754, 23.828], [4.233, 0.012, 23.014], [6.567, 9.251, 20.286], [4.662, 3.872, 19.708], [8.464, 5.279, 19.283], [6.821, 1.902, 21.771], [4.388, 4.817, 17.119], [0.613, 10.261, 24.04], [0.097, 3.649, 16.882], [9.681, 10.496, 14.747], [1.602, 0.068, 18.79], [0.617, 10.157, 16.588], [1.921, 8.355, 17.03], [9.668, 8.596, 17.354], [9.328, 8.428, 13.413], [4.203, 1.971, 17.614], [3.472, 1.672, 13.361], [5.381, 0.01, 16.403], [2.243, 9.918, 13.115], [6.473, 6.414, 16.686], [1.838, 3.384, 18.695], [6.979, 6.842, 19.137], [3.342, 10.366, 15.532], [3.031, 3.388, 12.059], [2.915, 6.193, 14.727], [9.807, 2.804, 15.07], [7.882, 3.554, 11.037], [9.229, 4.977, 10.426]]}, "structure_after_r2SCAN": {"cell_angstrom": [10.5, 10.5, 30.0], "elements": "O O Si Si Si O O O Si O O Si O O Si O Si O Si Si O O O O O Si O Si O O O O Si O Si Si O O Si O O O O Si O O O O O O Si O O Si O O O O O O Si O Si O Si Si O O O Si Si O O O O O O O Hf O O Hf O Hf O Hf Hf O Hf O Hf Hf O O Hf O O O Hf O O O O O O Hf O O Hf O O Hf O O Hf O Hf O Hf O Hf Hf Hf O Hf O Hf O O O Hf O O O O O O O O O Hf O O Hf Y O O Y O O La O O Y O La O O O La La O O Y", "tags": "11100011100110011011101000011110000000100010011110101111001111101011100022111121112122111221121122212221122111211111211112212211121212112211111211111111111111111111", "positions_angstrom": [[5.421, 9.352, 10.868], [9.883, 1.204, 9.992], [1.021, 6.376, 11.598], [5.177, 0.056, 7.148], [10.236, 8.836, 7.534], [8.065, 0.122, 8.847], [1.449, 1.491, 14.519], [2.482, 9.598, 10.29], [5.708, 3.434, 14.274], [1.141, 4.42, 7.927], [4.697, 5.555, 5.967], [10.305, 1.527, 14.153], [0.42, 3.607, 10.855], [2.021, 5.082, 5.563], [1.091, 3.98, 6.361], [1.127, 7.993, 11.833], [2.423, 8.945, 11.789], [6.965, 6.523, 7.111], [9.202, 10.209, 9.952], [4.892, 5.063, 9.75], [1.146, 6.155, 9.906], [5.476, 10.496, 8.711], [8.181, 6.659, 9.518], [4.266, 1.364, 6.749], [8.49, 2.088, 7.118], [3.159, 6.142, 6.093], [2.283, 10.496, 5.777], [5.391, 0.335, 10.254], [2.118, 5.537, 12.418], [1.681, 1.477, 10.963], [5.134, 6.584, 10.264], [9.384, 10.019, 6.738], [2.674, 8.983, 6.291], [4.204, 9.258, 6.868], [2.622, 1.268, 6.761], [8.585, 3.684, 6.774], [8.774, 4.814, 7.955], [2.877, 6.382, 7.68], [2.529, 0.656, 9.869], [6.706, 0.15, 6.542], [2.934, 7.616, 5.409], [1.292, 8.655, 7.122], [10.11, 1.704, 12.558], [8.154, 0.487, 7.269], [1.854, 2.555, 6.182], [8.875, 9.588, 11.368], [3.274, 4.743, 9.612], [5.623, 2.133, 15.258], [6.532, 3.055, 12.935], [9.471, 7.399, 7.341], [6.589, 2.925, 11.351], [7.084, 4.106, 6.184], [6.181, 7.533, 12.522], [0.136, 2.061, 11.094], [6.401, 1.373, 10.918], [5.93, 9.695, 14.281], [10.009, 3.853, 5.928], [5.543, 4.683, 8.331], [3.654, 7.908, 11.982], [9.99, 6.165, 12.019], [5.155, 7.837, 11.342], [4.968, 7.321, 14.895], [2.808, 0.623, 14.05], [2.164, 1.002, 8.321], [6.148, 8.14, 14.075], [2.068, 5.464, 8.744], [9.462, 7.141, 19.451], [3.993, 1.204, 10.295], [5.29, 3.895, 10.826], [8.352, 6.4, 7.973], [6.032, 5.204, 6.857], [10.206, 9.215, 9.114], [9.386, 3.315, 22.695], [1.88, 10.175, 22.077], [9.19, 10.266, 19.367], [9.862, 1.786, 20.681], [4.282, 6.936, 18.586], [9.553, 5.565, 17.169], [3.323, 8.576, 22.525], [1.089, 8.641, 20.053], [7.166, 4.463, 17.905], [0.428, 6.992, 16.711], [9.965, 8.659, 24.34], [5.73, 3.681, 21.063], [1.911, 1.58, 24.002], [3.092, 1.539, 22.339], [8.215, 8.658, 18.515], [4.987, 5.702, 21.407], [5.825, 3.244, 17.062], [4.14, 3.357, 22.491], [8.698, 1.396, 22.491], [0.579, 0.02, 20.35], [1.622, 6.563, 18.579], [6.822, 4.731, 23.236], [5.906, 10.484, 21.445], [4.316, 4.203, 13.819], [9.777, 7.009, 22.454], [7.224, 7.722, 24.266], [5.948, 6.595, 23.315], [4.196, 9.99, 18.338], [9.891, 10.15, 22.2], [1.516, 3.531, 22.202], [1.992, 8.627, 24.155], [7.032, 1.643, 17.786], [7.584, 7.58, 14.617], [0.637, 6.902, 23.915], [1.734, 6.791, 22.216], [1.971, 1.663, 20.564], [5.558, 7.371, 20.209], [2.28, 5.044, 20.438], [1.903, 5.006, 24.224], [3.404, 1.303, 18.887], [6.534, 4.376, 15.311], [4.54, 1.303, 20.6], [8.795, 1.641, 18.634], [0.578, 7.242, 14.775], [8.731, 5.219, 22.456], [7.547, 4.472, 20.688], [0.833, 3.412, 20.204], [1.802, 5.226, 16.459], [0.737, 6.7, 20.368], [3.034, 5.152, 22.516], [0.523, 3.364, 23.896], [6.867, 8.951, 17.15], [8.393, 8.518, 22.862], [9.907, 1.398, 24.183], [2.813, 8.552, 18.64], [10.086, 5.022, 20.761], [9.692, 3.492, 18.788], [7.39, 10.312, 22.859], [3.157, 5.048, 18.31], [9.927, 5.189, 24.236], [10.154, 1.41, 17.292], [5.408, 8.367, 22.078], [7.43, 6.971, 21.806], [3.556, 8.242, 20.579], [3.953, 6.742, 23.577], [4.319, -0.0, 22.763], [6.657, 9.239, 20.051], [4.721, 3.799, 19.347], [8.542, 5.284, 19.063], [6.919, 1.877, 21.49], [4.465, 4.861, 16.832], [0.699, 10.248, 23.789], [0.178, 3.63, 16.704], [9.915, 10.501, 14.589], [1.721, 0.066, 18.574], [0.836, 10.218, 16.379], [2.047, 8.349, 16.812], [9.806, 8.643, 17.131], [9.405, 8.391, 13.339], [4.264, 1.962, 17.338], [3.715, 1.581, 13.174], [5.393, 0.048, 16.25], [2.243, 9.94, 13.02], [6.458, 6.436, 16.542], [1.924, 3.29, 18.466], [7.072, 6.869, 18.9], [3.221, 10.462, 15.446], [3.067, 3.341, 11.981], [3.019, 6.118, 14.654], [9.809, 2.821, 14.932], [7.884, 3.486, 10.686], [9.242, 4.989, 10.387]]}, "run_times": ["melt and quench of 2 cells with the learned potential PET-MAD, 64 runs (164 atoms): 2,555 to 6,030 s each on 4 vCPUs (AMD EPYC, Intel Xeon).", "r²SCAN relaxation, 128 runs (164 atoms): 91 to 1,056 s each on 16 vCPUs (AMD EPYC, Intel Xeon).", "HSE06 single point, 4 runs (164 atoms): 394 to 1,043 s each on 16 vCPUs (AMD EPYC, Intel Xeon)."]}